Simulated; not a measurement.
{"formula": "V2Se3", "space_group": "C2/c", "property": "Bader charges", "method": {"name": "r²SCAN, with Bader's analysis of the density", "program": "our DFT code", "known_error": "In our tests on over 100 crystals, our DFT code's and VASP's mean charges of an element differed by 0.01 e in the median, and by about 0.3 e at most, in perchlorates, where our DFT code's match a calculation with all the electrons."}, "notes": ["A Bader charge is not an oxidation state: in a salt it's usually smaller, and in an alloy it also counts how the atoms share the space.", "Our own script averages the atoms' charges, and gives any maximum of the density on a bond between two like atoms of a non-metal or metalloid to those atoms.", "Electrons between the atoms, as in an electride, count as an atom's unless the density has a maximum there.", "The remaining notes are on the crystal's structure and ground state.", "Without a U, r²SCAN can turn an insulating sulfide or selenide with moments into a metal, as r²SCAN did GaV₄S₈ in our tests, though most such metals had no gap in HSE06 either.", "r²SCAN can give a metal moments that are too large, or that the real one lacks, and can choose the wrong order.", "r²SCAN's large moments on V made several metals' volumes over 5% too large in our tests."], "values": {"mean_charges_e": {"V": 1.36, "Se": -0.9}, "mean_basin_volumes_Å3": {"V": 10.6, "Se": 26.2}}, "structure": {"cell": {"a": 11.203, "b": 6.223, "c": 6.904, "beta": 123.8}, "sites": [["V", "8f", 0.08, 0.2343, 0.0132], ["Se", "4e", 0, 0.4269, 0.25], ["Se", "8f", 0.1697, 0.0858, 0.7725]], "relaxed_in": "r²SCAN", "starting_structure": "a calculated one from the Alexandria database"}, "ground_state": {"method": "r²SCAN", "program": "our DFT code", "energy_above_hull_meV_per_atom": 33, "magnetic_order": "ferromagnetic"}, "notes_on_the_results": {"notes": ["The remaining notes are on the crystal's structure and ground state.", "Another structure of this formula, one built by analogy in space group P-1, lies 29 meV per atom below the crystal."]}, "run_times": {"this_property": ["Our DFT code, r²SCAN single point with Bader charges (10 atoms, 448 k-points, spin-polarised): 65 s on 16 vCPUs (Intel Xeon)."]}}